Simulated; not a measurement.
{"property": "the formation energy and dipole of a step, from a vicinal face", "crystal": "RuAl, in the B2 structure", "terrace": "Al-ended (100)", "step": "the step along [011]", "vicinal_face": "(6 -1 1)", "PBEsol_sizes_ang": {"terraces' width": 12.63, "step's period": 4.21, "step's height": 2.98}, "series": ["The step along [011] on Al-ended RuAl(100), by the terraces' width", "The step along [011] between Al-ended (100) terraces, on the (6 -1 1) faces of B2 crystals, by the crystal"], "method": "Plane-wave PAW DFT in VASP 6.6.1, in r²SCAN+rVV10, PBEsol, RPBE and LDA, with the datasets Al and Ru (made for PBE), a cutoff of 400 eV and 0.3 eV of first-order Methfessel–Paxton smearing, from which the energies are extrapolated to none. In rVV10, b is 11.95. PBEsol relaxed the atoms, keeping their symmetry, until no force passed 0.009 eV/Å, with rough real-space projectors and 16 k-points in the whole zone. Each method's energy is a single point on that structure, stretched to the method's own bulk lattice, on 80 k-points in PBEsol and as dense a mesh in the others. Each slab's energy includes a small correction for the truncation of its Ewald sum. The runs have no spin. There is no spin–orbit, zero-point or thermal term. No reconstruction was tried, though some real faces and edges have one.", "definitions": "A vicinal face is a regular staircase of terraces and steps, each one layer high. The step's energy is the face's energy less that of its terraces, for each period or length of step, so it includes the steps' interaction at this spacing. The terraces' part is read from a straight line through the energies of relaxed flat slabs of 3 to 9 layers, whose single points have 1444 k-points, at as many Ru atoms for the area projected on the terrace. That fit, and the mean that gives the terrace's work function, weight the thicker slabs more. The edge can end at different rows of atoms, and 3 such endings are given, from the lowest in PBEsol up. Each is the one that lacks fewest neighbours for its composition, of those in which each of the layer's planes ends in a whole row. Compositions that are off by 1.5 atoms or more in each period weren't tried, nor edges with a singly bonded atom. No edge with partly filled rows or swapped atoms was tried. An edge with more or less Al has an energy that depends on the chemical potentials. It's given midway between the limits that the pure elements set at 0 K, and at each limit, though other compounds may narrow that range. This terrace's planes have each element in turn, and a layer is one of each. Its surface energy is given at the midway potentials too, where its other ending may be the lower. The dipole is the fall in the work function from the flat terrace's, times the face's area for each period of step and the vacuum's permittivity, and is positive with its positive end outward. Each slab was cut from the bulk crystal with a centre of inversion, so that its two faces are alike, and no atom is held. Lengths are in Å, and atoms are listed from the outermost in. Neighbours are those within 3.09 Å as cut. An atom's move and the mean change in its distances to them are from the slab as cut. Its d centre is the mean energy of its filled d states, relative to the Fermi level.", "known_errors": "This method missed our check against 13 measured step energies, some of which are free energies at high temperature. r²SCAN+rVV10's median error was 17% (PBEsol 11%, LDA 14%, RPBE 41%), within our mark of 20%, but only 61% of clearly different pairs came in the right order, where we asked for 80%. Its eight values on Cu, Ag, Pt and Pb were all within 20%, and two on TiN(100) within 31%. On Nb(110) it was five times the measured value, whose surface probably held oxygen. Its dipoles were 28% under the measured one on Cu(111), and 76% under on Pt(111). In PBEsol tests, steps' energies on Cu(111), Cu(100), Ru(0001), Mo(110) and Ir(111) stayed within ±1.5% in slabs 16 to 24 Å thick. Al's were up to 17% higher at 18 Å than at 24 Å with a denser k-mesh and wider smearing, and their dipoles were up to 3.5 times as large, or of the other sign. From 24 to 36 Å, four of Al's then stayed within ±3%, though their dipoles still moved by 10 to 28%. One on Ir(110) varied by ±9% from 18 to 30 Å, one on Pb(100) by ±10% from 18 to 24 Å, and one on Pb(111) by ±13% from 18 to 36 Å. On wide terraces of Cu and Ag, a k-mesh 1.7 times as dense each way moved them by 1 to 3%. Relaxing in each method moved those on Cu, Ru, Mo and TiN(100) by at most 0.5%. None of 13 steps found a lower structure when shaken in a cell twice as long.", "endings": [{"ending": "the first, in which the atom with fewest neighbours is Al, with 6, and each period has no excess of either element", "step_energy_meV_per_period": {"r²SCAN+rVV10": 1448, "PBEsol": 1295, "RPBE": 1142, "LDA": 1290}, "step_energy_meV_per_ang": {"r²SCAN+rVV10": 343.6, "PBEsol": 307.6, "RPBE": 267.4, "LDA": 308.1}, "agreement": "The methods agree on its sign, and their range is 24% of their mean.", "changes_in_PBEsol's_energy_per_period_in_numerical_checks": {"a slab about 13 Å thick in place of 18": "+4 meV (0%)", "a k-mesh about 1.25 times as coarse each way": "+4 meV (0%)", "the two flat slabs of the nearest thicknesses in place of the line through all": "+16 meV (1%)"}, "trial_with_spin": "In r²SCAN+rVV10, on the relaxation's k-mesh and begun with 1 μB on each transition-metal atom, the thinner slab kept no moment over 0.05 μB.", "vicinal_face's_surface_energy_J_per_m2": {"r²SCAN+rVV10": 1.912, "PBEsol": 1.718, "RPBE": 1.438, "LDA": 1.741}, "vicinal_face's_work_function_eV": {"r²SCAN+rVV10": 3.78, "PBEsol": 3.72, "RPBE": 3.62, "LDA": 3.84}, "step_dipole_debye_per_period": {"r²SCAN+rVV10": -0.783, "PBEsol": -0.717, "RPBE": -0.742, "LDA": -0.712}, "change_in_PBEsol's_dipole_on_the_thinner_slab": "+0.013 debye (2%)", "in_PBEsol": {"missing_neighbours_per_period_beyond_the_terraces'": 6.0, "fall_in_the_step's_energy_by_relaxation_meV_per_period": -137, "slab": {"face": "(6 -1 1)", "atoms": {"Al": 39, "Ru": 33}, "thickness_in_the_terrace's_layers": 5.5, "cell_ang": [[4.211, 0.0, 0.0], [0.0, 12.979, 0.0], [0.0, 0.0, 30.4]], "upper_face's_atoms_that_lack_neighbours": ["Al at 2.11 6.89 24.09; 6 neighbours; moved by +0.00 +0.40 -0.29; bonds -1.5%", "Al at 0.00 4.56 23.73; 9 neighbours; moved by +0.00 +0.12 -0.17; bonds -1.2%", "Al at 2.11 2.48 23.25; 9 neighbours; moved by +0.00 +0.09 -0.16; bonds -2.4%", "Ru at 0.00 6.87 22.90; 10 neighbours; moved by +0.00 +0.04 -0.03; bonds -2.0%; d centre -2.13 eV", "Al at 0.00 0.38 22.75; 9 neighbours; moved by +0.00 +0.04 -0.18; bonds -2.5%", "Ru at 2.11 4.83 22.50; 13 neighbours; moved by +0.00 +0.05 +0.06; bonds -0.4%; d centre -2.27 eV", "Al at 2.11 11.28 22.26; 9 neighbours; moved by +0.00 +0.01 -0.19; bonds -2.6%", "Ru at 0.00 2.74 22.05; 13 neighbours; moved by +0.00 +0.01 +0.08; bonds -0.6%; d centre -2.39 eV", "Al at 0.00 9.19 21.96; 10 neighbours; moved by +0.00 -0.03 +0.00; bonds -0.5%", "Ru at 2.11 0.68 21.55; 13 neighbours; moved by +0.00 -0.01 +0.07; bonds -0.6%; d centre -2.39 eV", "Al at 2.11 7.19 21.40; 13 neighbours; moved by +0.00 +0.02 -0.07; bonds -1.2%", "Ru at 0.00 11.57 21.07; 13 neighbours; moved by +0.00 -0.05 +0.07; bonds -0.5%; d centre -2.37 eV", "Ru at 2.11 9.56 20.50; 13 neighbours; moved by +0.00 -0.01 -0.01; bonds -0.5%; d centre -2.18 eV"]}}}, {"ending": "the second, in which the atom with fewest neighbours is Al, with 4, and each period has 1 more Al atom than the crystal and its terraces would have", "step_energy_meV_per_period": {"r²SCAN+rVV10": 2062, "PBEsol": 1873, "RPBE": 1739, "LDA": 1848}, "step_energy_meV_per_ang": {"r²SCAN+rVV10": 489.1, "PBEsol": 444.8, "RPBE": 407.1, "LDA": 441.4}, "agreement": "The methods agree on its sign, and their range is 17% of their mean.", "step_energy_at_the_Ru-rich_limit_meV_per_period": {"r²SCAN+rVV10": 2762, "PBEsol": 2487, "RPBE": 2368, "LDA": 2477}, "step_energy_at_the_Al-rich_limit_meV_per_period": {"r²SCAN+rVV10": 1361, "PBEsol": 1259, "RPBE": 1110, "LDA": 1220}, "changes_in_PBEsol's_energy_per_period_in_numerical_checks": {"a slab about 13 Å thick in place of 18": "+74 meV (4%)", "a k-mesh about 1.25 times as coarse each way": "+2 meV (0%)", "the two flat slabs of the nearest thicknesses in place of the line through all": "+23 meV (1%)"}, "trial_with_spin": "In r²SCAN+rVV10, on the relaxation's k-mesh and begun with 1 μB on each transition-metal atom, the thinner slab kept no moment over 0.05 μB.", "vicinal_face's_surface_energy_J_per_m2": {"r²SCAN+rVV10": 2.091, "PBEsol": 1.887, "RPBE": 1.608, "LDA": 1.906}, "vicinal_face's_work_function_eV": {"PBEsol": 3.66, "RPBE": 3.58, "LDA": 3.77}, "step_dipole_debye_per_period": {"PBEsol": -0.635, "RPBE": -0.681, "LDA": -0.623}, "left_out": "That work function and the dipole aren't given in r²SCAN+rVV10, where the runs met their tolerance on the energy before the densities had settled enough for those.", "change_in_PBEsol's_dipole_on_the_thinner_slab": "+0.007 debye (1%)", "in_PBEsol": {"missing_neighbours_per_period_beyond_the_terraces'": 12.0, "fall_in_the_step's_energy_by_relaxation_meV_per_period": -57, "slab": {"face": "(6 -1 1)", "atoms": {"Al": 40, "Ru": 32}, "thickness_in_the_terrace's_layers": 5.3, "cell_ang": [[4.211, 0.0, 0.0], [0.0, 12.979, 0.0], [0.0, 0.0, 30.8]], "upper_face's_atoms_that_lack_neighbours": ["Al at 1.05 7.64 24.53; 4 neighbours; moved by +0.00 +0.13 -0.29; bonds -5.2%", "Al at 3.16 5.72 24.11; 8 neighbours; moved by +0.00 +0.25 -0.23; bonds -2.7%", "Al at 1.05 3.49 23.69; 9 neighbours; moved by +0.00 +0.07 -0.16; bonds -1.7%", "Al at 3.16 1.45 23.20; 9 neighbours; moved by +0.00 +0.08 -0.17; bonds -2.6%", "Ru at 1.05 5.88 22.92; 11 neighbours; moved by +0.00 +0.08 +0.04; bonds -1.4%; d centre -2.66 eV", "Al at 1.05 12.33 22.72; 9 neighbours; moved by +0.00 +0.04 -0.17; bonds -2.4%", "Ru at 3.16 3.81 22.50; 13 neighbours; moved by +0.00 +0.06 +0.10; bonds -0.2%; d centre -2.42 eV", "Al at 3.16 10.23 22.26; 9 neighbours; moved by +0.00 -0.02 -0.14; bonds -2.0%", "Ru at 1.05 1.72 21.99; 13 neighbours; moved by +0.00 +0.01 +0.07; bonds -0.6%; d centre -2.43 eV", "Al at 1.05 8.19 21.81; 11 neighbours; moved by +0.00 -0.01 -0.11; bonds -2.2%", "Ru at 3.16 12.62 21.53; 13 neighbours; moved by +0.00 -0.01 +0.09; bonds -0.5%; d centre -2.38 eV", "Al at 3.16 6.18 21.39; 13 neighbours; moved by +0.00 +0.04 -0.05; bonds -0.8%", "Ru at 1.05 10.56 21.02; 13 neighbours; moved by +0.00 -0.03 +0.06; bonds -0.6%; d centre -2.35 eV", "Ru at 3.16 8.54 20.44; 13 neighbours; moved by +0.00 +0.01 -0.03; bonds -0.8%; d centre -2.23 eV"]}}}, {"ending": "the third, in which the atom with fewest neighbours is Al, with 7, and each period has 1 fewer Al atom than the crystal and its terraces would have", "step_energy_meV_per_period": {"r²SCAN+rVV10": 2363, "PBEsol": 2304, "RPBE": 1921, "LDA": 2395}, "step_energy_meV_per_ang": {"r²SCAN+rVV10": 560.6, "PBEsol": 547.2, "RPBE": 449.7, "LDA": 571.9}, "agreement": "The methods agree on its sign, and their range is 21% of their mean.", "step_energy_at_the_Ru-rich_limit_meV_per_period": {"r²SCAN+rVV10": 1663, "PBEsol": 1690, "RPBE": 1291, "LDA": 1767}, "step_energy_at_the_Al-rich_limit_meV_per_period": {"r²SCAN+rVV10": 3063, "PBEsol": 2918, "RPBE": 2550, "LDA": 3023}, "changes_in_PBEsol's_energy_per_period_in_numerical_checks": {"a slab about 13 Å thick in place of 18": "-59 meV (3%)", "a k-mesh about 1.25 times as coarse each way": "+2 meV (0%)", "the two flat slabs of the nearest thicknesses in place of the line through all": "+9 meV (0%)"}, "trial_with_spin": "In r²SCAN+rVV10, on the relaxation's k-mesh and begun with 1 μB on each transition-metal atom, the thinner slab kept up to 0.40 μB on an atom, and changed in energy by -4 meV for each period of step, with its terrace and all that lies beneath.", "vicinal_face's_surface_energy_J_per_m2": {"r²SCAN+rVV10": 2.179, "PBEsol": 2.014, "RPBE": 1.66, "LDA": 2.068}, "vicinal_face's_work_function_eV": {"PBEsol": 3.85, "RPBE": 3.71, "LDA": 3.99}, "step_dipole_debye_per_period": {"PBEsol": -0.898, "RPBE": -0.883, "LDA": -0.928}, "left_out": "That work function and the dipole aren't given in r²SCAN+rVV10, where the runs met their tolerance on the energy before the densities had settled enough for those.", "change_in_PBEsol's_dipole_on_the_thinner_slab": "-0.001 debye (0%)", "in_PBEsol": {"missing_neighbours_per_period_beyond_the_terraces'": 4.0, "fall_in_the_step's_energy_by_relaxation_meV_per_period": -311, "slab": {"face": "(6 -1 1)", "atoms": {"Al": 38, "Ru": 34}, "thickness_in_the_terrace's_layers": 5.7, "cell_ang": [[4.211, 0.0, 0.0], [0.0, 12.979, 0.0], [0.0, 0.0, 29.9]], "upper_face's_atoms_that_lack_neighbours": ["Al at 3.16 5.56 23.75; 7 neighbours; moved by +0.00 +0.10 -0.14; bonds -3.1%", "Al at 1.05 3.56 23.22; 9 neighbours; moved by +0.00 +0.15 -0.18; bonds -2.6%", "Ru at 3.16 7.85 22.81; 8 neighbours; moved by +0.00 +0.00 -0.11; bonds -2.6%; d centre -1.72 eV", "Al at 3.16 1.42 22.75; 9 neighbours; moved by +0.00 +0.05 -0.17; bonds -2.3%", "Ru at 1.05 5.93 22.50; 12 neighbours; moved by +0.00 +0.12 +0.07; bonds -0.6%; d centre -2.24 eV", "Al at 1.05 12.33 22.26; 9 neighbours; moved by +0.00 +0.04 -0.18; bonds -2.4%", "Ru at 3.16 3.78 22.01; 13 neighbours; moved by +0.00 +0.03 +0.06; bonds -0.6%; d centre -2.42 eV", "Al at 3.16 10.19 21.88; 10 neighbours; moved by +0.00 -0.06 -0.08; bonds -1.2%", "Ru at 1.05 1.72 21.55; 13 neighbours; moved by +0.00 +0.01 +0.08; bonds -0.5%; d centre -2.40 eV", "Al at 1.05 8.20 21.41; 12 neighbours; moved by +0.00 +0.00 -0.06; bonds -1.0%", "Ru at 3.16 12.59 21.08; 13 neighbours; moved by +0.00 -0.05 +0.09; bonds -0.3%; d centre -2.37 eV", "Ru at 1.05 10.56 20.53; 13 neighbours; moved by +0.00 -0.03 +0.03; bonds -0.4%; d centre -2.26 eV"]}}}], "terrace's_surface_energy_J_per_m2": {"r²SCAN+rVV10": 1.529, "PBEsol": 1.375, "RPBE": 1.143, "LDA": 1.396}, "terrace's_work_function_eV": {"r²SCAN+rVV10": 3.24, "PBEsol": 3.23, "RPBE": 3.12, "LDA": 3.34}, "crystal's_formation_energy_eV_per_formula_unit": {"r²SCAN+rVV10": -1.4, "PBEsol": -1.23, "RPBE": -1.26, "LDA": -1.26}, "bulk_lattices_ang": {"r²SCAN+rVV10": {"a": 2.981}, "PBEsol": {"a": 2.978}, "RPBE": {"a": 3.02}, "LDA": {"a": 2.961}}, "doubts": ["Some of these results are doubtful; see the notes after them."], "notes_on_the_results": {"doubts": ["Of the third ending: In r²SCAN+rVV10, spin lowers the thinner slab by 4 meV for each period of step, so that method's values, which are without spin, aren't of its lowest state. The other methods weren't tried with spin."]}, "run_times": ["r²SCAN+rVV10 fit of a bulk lattice, in VASP, 3 runs (1 to 2 atoms): 104 to 517 s each on 16 vCPUs (AMD EPYC).", "PBEsol fit of a bulk lattice, in VASP, 3 runs (1 to 2 atoms): 15 to 189 s each on 16 vCPUs (AMD EPYC).", "RPBE fit of a bulk lattice, in VASP, 3 runs (1 to 2 atoms): 18 to 158 s each on 16 vCPUs (AMD EPYC, Intel Xeon).", "LDA fit of a bulk lattice, in VASP, 3 runs (1 to 2 atoms): 18 to 156 s each on 16 vCPUs (AMD EPYC).", "PBEsol relaxation of a slab, in VASP, 6 runs (52 to 72 atoms): 669 to 1,770 s each on 32 vCPUs (AMD EPYC, Intel Xeon).", "r²SCAN+rVV10 single point of a slab, in VASP, 7 runs (52 to 72 atoms): 316 to 3,392 s each on 32 vCPUs (AMD EPYC, Intel Xeon).", "PBEsol relaxation of a slab, in VASP, 7 runs (7 to 19 atoms): 110 to 698 s each on 16 vCPUs (AMD EPYC, Intel Xeon).", "r²SCAN+rVV10 single point of a slab, in VASP, 12 runs (7 to 19 atoms): 199 to 2,572 s each on 16 vCPUs (AMD EPYC, Intel Xeon).", "PBEsol single point of a slab, in VASP, 9 runs (52 to 72 atoms): 670 to 2,082 s each on 32 vCPUs (AMD EPYC, Intel Xeon).", "PBEsol single point of a slab, in VASP, 7 runs (7 to 19 atoms): 81 to 1,022 s each on 16 vCPUs (AMD EPYC).", "RPBE single point of a slab, in VASP, 3 runs (72 atoms): 1,861 to 2,495 s each on 32 vCPUs (AMD EPYC).", "RPBE single point of a slab, in VASP, 7 runs (7 to 19 atoms): 91 to 692 s each on 16 vCPUs (AMD EPYC).", "LDA single point of a slab, in VASP, 3 runs (72 atoms): 1,643 to 2,015 s each on 32 vCPUs (AMD EPYC).", "LDA single point of a slab, in VASP, 7 runs (7 to 19 atoms): 93 to 705 s each on 16 vCPUs (AMD EPYC, Intel Xeon)."]}